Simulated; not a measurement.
{"formula": "CdTe", "space_group": "P6_3mc", "property": "point defect", "of": {"defect": "Tb on Cd's site"}, "method": {"name": "r²SCAN+rVV10 supercell at one k-point, searched from several starting structures in PBEsol, corrected for its size, and set against HSE06's band edges, with the 4f electrons of Tb held in the core, as many as Tb³⁺ has", "program": "VASP 6.6.1, with our DFT code for the band edges and the permittivity, and pydefect 0.10.1 for the correction", "known_error": "This sort of defect wasn't checked systematically, but donors' levels deeper than 0.1 eV were 0.4 eV from measured ones on average, and anion vacancies' 0.6 eV; any level at which the 4f shell of Tb gains or loses an electron is missing, and so is any charge that needs one; formation energies were 0.5 eV off for Schottky and Frenkel pairs, nearly all in halides, and a like calculation of neutral oxygen vacancies was 0.8 eV off."}, "notes": ["Charges from +1 to −1 were calculated, in a supercell of 48 atoms whose images lie 11.9 Å apart. There, at one mean-value k-point, away from Γ, VASP relaxed nine defect structures with PBEsol, and then, with r²SCAN+rVV10, the best at each charge that the defect held. A relaxation stops, often at its first step in the second functional, once it is predicted to gain under 4 meV more in the first or 8 meV in the second, and that gain is counted. One that runs out of steps may have up to 50 meV left. The size correction (after Kumagai and Oba) uses a static permittivity of 10.0 to 10.4 by axis.", "Only the nearest neighbours are listed, so longer bonds may be left out.", "The remaining notes are on the crystal's structure and ground state.", "The gap in r²SCAN+rVV10 is typically 20 to 30% too narrow, by our tests.", "With spin–orbit coupling a gap in r²SCAN+rVV10 is usually too narrow, so it needn't be nearer the real one than the gap without."], "caution": "Some of these results are doubtful; see the notes after them.", "structure": {"cell": {"a": 4.605, "c": 7.55}, "sites": [["Cd", "2b", "1/3", "2/3", 0], ["Te", "2b", "1/3", "2/3", 0.3742]], "relaxed_in": "r²SCAN+rVV10", "starting_structure": "a calculated one from the Materials Project"}, "values": {"host_band_gap_eV": 1.61, "stable_charges": [1, 0], "transition_levels": [{"charges": "+1/0", "above_valence_band_eV": 1.6, "below_conduction_band_eV": 0.02, "kind": "shallow donor"}], "formation_energy_with_fermi_level_at_valence_band_top_eV": {"+1": 0.05, "0": 1.65, "-1": 3.86}, "formation_energy_with_fermi_level_in_mid_gap_eV": 0.86, "growth_for_these_energies": {"favours_the_defect": "most", "chemical_potentials_from_elements_at_0_K_eV": {"Tb": -2.67, "Cd": 0.0}, "in_equilibrium_with": ["elemental Cd", "solid Tb₂Te₃ from the Materials Project"]}}, "ground_state": {"method": "r²SCAN+rVV10", "program": "our DFT code", "energy_above_hull_meV_per_atom": 0, "magnetic_order": "none"}, "notes_on_the_results": {"notes": ["Aligned by the mean electrostatic potential, HSE06's valence-band top lies 0.22 eV below r²SCAN+rVV10's, and its conduction-band bottom 0.18 eV above r²SCAN+rVV10's, whose gap is 1.21 eV with the supercell's settings. These values leave out spin–orbit coupling, which narrows the ground state's gap by 0.26 eV. Unless it is said below, a deep level stays put while those edges move, so its depth changes by that edge's shift.", "The level (+1/0) is shallow: no deeper state of its electron was found by a search that began in PBEsol, and a hydrogen-like model with a calculated band mass of 0.11 free-electron masses binds it by roughly 0.015 eV. No negative state was found to be stable in the gap (though the crossing (+1/−1) lies only 0.29 eV inside the conduction band).", "At a charge of +1, it has 4 Te at 2.94 Å, where Cd had 4 Te at 2.82 Å.", "At a charge of −1 it or the atoms near it can rearrange, but the best such structure that was found misses being stable by 0.59 eV where it comes nearest: it has 4 Te at 2.95 to 3.06 Å and 1 Cd at 3.01 Å, where Cd had 4 Te at 2.82 Å, and one Cd atom has moved 2.2 Å towards the defect's site.", "The 4f electrons of Tb are held in the core, so any band edge, level or trapping that they would bring is left out. At a charge of −1 the extra electrons spread widely from each of the search's usual starting structures that settled in PBEsol, whose conduction band lies too low. So four distorted starting structures were relaxed again at a k-point where that band lies 0.49 eV higher. The lowest structure that kept those electrons localised was relaxed in r²SCAN+rVV10 at the usual k-point, and kept them there too.", "Another form of this crystal is 3 meV per atom lower, so this one may be unstable to a distortion that this supercell can't hold."]}, "run_times": {"this_property": ["Our DFT code, r²SCAN single point, 2 runs (4 atoms): 6 s (75 k-points) and 7 s (320 k-points) on 4 vCPUs (AMD EPYC).", "Our DFT code, r²SCAN single point with band energies, 3 runs (4 atoms): from 6 s (75 k-points, bands at 3 k-points) to 10 s (75 k-points, bands at 60 k-points) on 4 vCPUs, summing to 22 s.", "Our DFT code, HSE06 single point (4 atoms, 144 k-points): 20 s on 16 vCPUs (AMD EPYC).", "Our DFT code, r²SCAN DFPT Γ-point phonons, permittivity and Born charges with their ground state (4 atoms, 196 k-points, 600-point k-mesh for the density and further k-points of its own for the field's response): 91 s on 4 vCPUs (AMD EPYC).", "pydefect, finite-size charge corrections, 10 runs: 2 to 4 s each on 4 vCPUs, summing to 26 s.", "Its runs, timed or not, include those on the perfect crystal, and any on an element, but not those behind its hull of competing phases."]}}